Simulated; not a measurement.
{"step": "SiCl2OC(CH3)(CHC(CH3)(O))* → acac* + SiCl2*", "abbreviations": {"acac": "acetylacetonate, C5H7O2"}, "face": "PtSi(011)", "about": "Part of a network of reactions for the thermal atomic layer deposition of PtSi on itself. The slab was cut from the crystal at rev-vdW-DF2's lattice (a = 5.657, b = 3.626, c = 5.967 Å), and is 8.2 Å thick, with its lowest 50% of atoms held and Si outermost. In rev-vdW-DF2 it had the lowest surface energy of 37 endings of 9 low-index faces that aren't polar, each in its smallest cell, at chemical potentials midway between those of the film's equilibria with its two neighbouring solids. In rev-vdW-DF2's tests of this slab with Cl, CO and an adatom, a finer k-mesh than the energies' moved an energy of adsorption by up to 0.02 eV (1.4%), and more held layers by 0.11 eV (9.7%), where the percentages are of those energies' mean size.", "method": "Plane-wave PAW DFT in our DFT code. rev-vdW-DF2 made the structures and vibrations, from starts that learned potentials proposed, and r²SCAN+rVV10, optB88-vdW and RPBE are single points on those structures. optB88-vdW is close kin to rev-vdW-DF2, so their agreement shows little, and RPBE has no dispersion, so it binds large fragments too weakly. A star marks what is adsorbed. Each fragment is alone in its cell on a clean face, where a film that grows is crowded and rough. Energies are electronic, with no zero-point energy unless they say so. The slab is Pt48Si48, with its lowest 48 atoms held, in a cell of 1.58 nm² by 25 Å, with a dipole correction. Its k-mesh is 2×2 shifted for structures and 2×2 shifted for energies, which are extrapolated from a Gaussian smearing of 0.2 eV. Each energy had a search for lower electronic states. rev-vdW-DF2's also tested for a magnet, and the other methods have spin only where it found one. Wavenumbers are with the slab held still, so by the reduced mass the stretch of a bond to one of its atoms is too low, by up to about half where that atom is much the lighter. Reactants and products are each at their lowest found, and apart, from runs that aren't among those timed here. Atoms count as bonded within 1.22 times the sum of their covalent radii plus 0.1 Å, and hollows of different stacking aren't told apart.", "search": "The learned potential PET-MAD began 18 scans and 40 guesses with the bonds half made, and refined the lowest, which it also tried at 24 other places. Another learned potential climbed from 32 copies of the lowest tops. A second search began from a low pose of SiCl2OC(CH3)(CHC(CH3)(O))* that DFT had relaxed, and DFT also tried pulling that apart. DFT tried 4 of the lowest paths, and a lower one may exist. Moves between sites and conformers are taken to be faster than the step. One calculator jumped between all these structures, which is the likely cause of any warning on its trajectory's energy.", "known_errors": ["Against 15 barriers of small molecules on Ru, Rh, Ir and NiAl, derived from measurements (three are those of functionals that match molecular beams, one of them RPBE), the mean absolute error was 0.41 eV (46% of the mean size) in rev-vdW-DF2, 0.50 (55%) in r²SCAN+rVV10, 0.35 (39%) in optB88-vdW and 0.16 (18%) in RPBE. On average rev-vdW-DF2 put the 7 from the gas 0.56 eV (77%) too low, the 5 splittings on the surface 0.29 eV (31%) too low and the 3 recombinations 0.28 eV (22%) too high. In rev-vdW-DF2, 29 differences between them of over 0.2 eV (0.87 on average) were 58% off, and 86% had the right sign. So rev-vdW-DF2 missed our pass mark (0.2 eV and 25%, with differences under 50% off and 85% right in sign). RPBE met it. Trends between faces are barely tested. No measured case had a halogen, a precursor or a large ligand, or was on Mo or a silicide.", "A random 162 steps were searched again on PET-MAD alone, about three times as hard and from another seed. In rev-vdW-DF2 its top was over 0.1 eV lower (about 14% of a typical barrier) in 24, and that much higher in 11. Only 10 of the lower ones were converged saddles that lead to the products, and those were at most 0.5 eV lower.", "As a test of the program alone, VASP made r²SCAN+rVV10 single points on the same structures for 1099 steps of smaller fragments without spin. Its barriers differed from our DFT code's by a mean 0.004 eV (0.6% of their mean size), and by at most 0.03."], "outcome": "The top is a saddle that was converged on DFT's forces, with a negative curvature along its mode. DFT relaxations from its two sides gave the structures before and after it. Those could stop at 0.05 eV/Å, so either may be a shelf and no true minimum.", "top_above_the_reactants_eV": {"rev-vdW-DF2": 1.55, "r²SCAN+rVV10": 1.89, "optB88-vdW": 1.57, "RPBE": 1.61, "range": "0.34 eV, 21% of their mean size (0.34 eV without RPBE)"}, "reaction_energy_eV": {"rev-vdW-DF2": 0.8, "r²SCAN+rVV10": 1.0, "optB88-vdW": 0.85, "RPBE": 0.66, "range": "0.34 eV, 41% of their mean size (0.20 eV without RPBE)", "signs": "agree"}, "rates": {"about": "By transition-state theory, at kT/h over the highest in free energy of the top and the two sides, with no tunnelling, diffusion or count of equivalent paths. Where two fragments meet, a constant is per site, and is to be multiplied by both coverages. The adsorbate's atoms vibrate harmonically on a rigid slab, with imaginary modes and those under 50 cm⁻¹ raised to that, which understates the entropy of what is loosely bound.", "°C": [200, 300, 400], "forward": {"rev-vdW-DF2_zero_point_change_to_the_top_eV": -0.07, "rev-vdW-DF2_prefactor_over_the_top_at_300_°C_per_s": "1.0e+14", "log10_rate_constant_per_s": {"rev-vdW-DF2": [-1.9, 0.9, 2.9], "r²SCAN+rVV10": [-5.5, -2.0, 0.4], "optB88-vdW": [-2.1, 0.8, 2.8], "RPBE": [-2.6, 0.4, 2.5], "range": [3.6, 2.9, 2.5], "range_without_RPBE": [3.6, 2.9, 2.5]}}, "backward": {"rev-vdW-DF2_zero_point_change_to_the_top_eV": -0.01, "rev-vdW-DF2_prefactor_over_the_top_at_300_°C_per_s": "3.3e+12", "log10_rate_constant_per_s": {"rev-vdW-DF2": [4.6, 6.0, 7.0], "r²SCAN+rVV10": [3.1, 4.8, 6.0], "optB88-vdW": [5.0, 6.3, 7.2], "RPBE": [2.5, 4.3, 5.5], "range": [2.5, 2.0, 1.7], "range_without_RPBE": [1.9, 1.5, 1.2]}}}, "in_rev-vdW-DF2": {"apart": {"SiCl2OC(CH3)(CHC(CH3)(O))*": "O to 1 Si; C to 1 Si; Si to 1 Si", "acac*": "O to 1 Si (×2)", "SiCl2*": "Si to 2 Pt and 1 Si"}, "along_the_path": {"before": {"eV_against_the_top_on_the_structures_mesh": -0.18, "parting_O14–Si15_Å": 1.88, "bonded": "O to 1 Si (×2); Si to 1 Pt"}, "top": {"eV_against_the_top_on_the_structures_mesh": 0.0, "parting_O14–Si15_Å": 2.63, "bonded": "O to 1 Si (×2); Si to 1 Pt"}, "after": {"eV_against_the_top_on_the_structures_mesh": -0.5, "parting_O14–Si15_Å": 3.32, "bonded": "O to 1 Si (×2); Si to 2 Pt"}}, "at_the_top": {"bonds_to_the_slab_Å": {"O6–Si(s)": [1.7], "O14–Si(s)": [1.74], "Si15–Pt(s)": [2.34]}, "own_bonds_Å": {"C1–C5": 1.49, "C5–O6": 1.32, "C5–C7": 1.4, "C7–C9": 1.39, "C9–C10": 1.48, "C9–O14": 1.36, "Si15–Cl16": 2.07, "Si15–Cl17": 2.09}, "bader_charge_e": -0.84, "bader_charges_e": {"C1": 0.02, "C5": 0.65, "O6": -1.37, "C7": 0.0, "C9": 0.57, "C10": 0.02, "O14": -1.36, "Si15": 1.8, "Cl16": -0.72, "Cl17": -0.72}, "work_function_eV": {"clean": 5.07, "with_it": 4.31}, "d_band_centre_of_the_bonded_atoms_when_clean_eV": -3.52, "largest_move_of_a_slab_atom_Å": 0.28, "wavenumbers_cm-1": "38i 29 35 55 77 79 97 110 115 121 131 150 161 184 204 227 294 337 404 423 461 490 518 532 595 617 827 875 929 988 996 997 1015 1144 1233 1297 1327 1345 1349 1398 1404 1420 1440 1523 2853 2892 2962 2970 3050 3053 3091", "structure_Å": "C1 0.00 0.00 2.89; H2 0.22 1.02 3.24; H3 0.22 -0.72 3.68; H4 0.68 -0.19 2.04; C5 -1.41 -0.08 2.41; O6 -1.75 0.84 1.53; C7 -2.29 -1.07 2.88; H8 -1.88 -1.68 3.68; C9 -3.59 -1.40 2.51; C10 -4.37 -2.44 3.22; H11 -3.83 -2.87 4.07; H12 -4.64 -3.25 2.51; H13 -5.33 -2.02 3.56; O14 -4.25 -0.82 1.48; Si15 -5.82 1.29 1.43; Cl16 -4.45 2.31 2.60; Cl17 -6.98 0.28 2.85; Si(s) -1.67 1.13 -0.14; Si(s) -4.08 -1.35 -0.18; Pt(s) -6.64 1.84 -0.69"}}, "run_times": ["a search for a fragment's poses with the learned potential PET-MAD (113 atoms): 1,041 s on 16 vCPUs (AMD EPYC).", "a search for a step's saddles with the learned potential PET-MAD, 2 runs (113 atoms): 1,039 to 1,152 s each on 16 vCPUs (AMD EPYC).", "rev-vdW-DF2 search for a saddle and its ends in our DFT code, with the learned potential PET-MAD choosing the steps, 4 runs (113 atoms): 483 to 6,339 s each on 16 vCPUs (AMD EPYC, Intel Xeon).", "rev-vdW-DF2 relaxation of a slab in our DFT code (96 atoms): 43 s on 16 vCPUs (AMD EPYC).", "rev-vdW-DF2 single point on a slab in our DFT code, with a search for lower electronic states, 3 runs (96 to 113 atoms): 25 to 525 s each on 16 vCPUs (AMD EPYC).", "r²SCAN+rVV10 single point on a slab in our DFT code, with a search for lower electronic states, 2 runs (96 to 113 atoms): 137 to 218 s each on 16 vCPUs (AMD EPYC).", "optB88-vdW single point on a slab in our DFT code, with a search for lower electronic states, 2 runs (96 to 113 atoms): 42 to 44 s each on 16 vCPUs (AMD EPYC).", "RPBE single point on a slab in our DFT code, with a search for lower electronic states, 2 runs (96 to 113 atoms): 25 to 52 s each on 16 vCPUs (AMD EPYC).", "searches for saddles and their ends with a learned potential, and not DFT (113 atoms): 28 s on one shared H100.", "rev-vdW-DF2 force constants of an adsorbate by finite differences in our DFT code, 3 runs (113 atoms): 1,023 to 2,371 s each on 16 vCPUs (AMD EPYC, Intel Xeon)."]}